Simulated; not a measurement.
{"formula": "Pt2NiAl", "space_group": "Fm-3m", "property": "orbital make-up of the electronic states", "method": {"name": "r²SCAN, with Löwdin's projections of the states", "program": "our DFT code", "known_error": "In our tests on 61 crystals, our DFT code and VASP agreed within 0.05 eV on a centre and 1 point on a share nine times in ten, but another choice of orbitals often changes a share by 10 to 60% of itself, and typically moves a centre by 0.1 eV, or by 0.3 for an early metal's d and 0.7 for a metal's p."}, "notes": ["Our DFT code projects the states on free atoms' orbitals, made orthogonal by Löwdin's method, and our own script averages over energy, so counts and shares are approximate.", "A shell's centre is the mean energy of the middle 80% of its filled states, over all its element's atoms, and its marks are the means around their 10% and 90% points. Its count includes its share of the bonds, so a formally empty shell has one too.", "Energies are from the Fermi level, and states are counted down to −12 eV, or −17 for Al 3p. A shell may have gaps between its marks, so its centre is a mean and needn't be a level. Weight in a distant band can pull a mark far out, and the centre too.", "Densities of states are of both spins, and are converged to about 5%, except beside narrow peaks and in dips. Those at the Fermi level are averaged over about 0.1 eV, so beside a steep edge they take in its tail.", "The rest of the states lies in shells that aren't named, such as most elements' outer s, or in no orbital, as between the atoms. Most metals' empty p shells aren't projected on, so their neighbours' counts and shares take in part of that weight.", "These states are calculated without spin–orbit coupling, which would split Pt 5d.", "The remaining notes are on the crystal's structure and ground state.", "r²SCAN can give a metal moments that are too large, or that the real one lacks, and can choose the wrong order."], "structure": {"cell": {"a": 6.012}, "sites": [["Pt", "8c", 0.25, 0.25, 0.25], ["Ni", "4a", 0, 0, 0], ["Al", "4b", 0.5, 0.5, 0.5]], "relaxed_in": "r²SCAN", "starting_structure": "a calculated one from the Alexandria database"}, "values": {"filled_shells": {"Pt 5d": {"electrons_per_atom": 9.1, "centre_eV": -3.96, "lower_mark_eV": -6.1, "upper_mark_eV": -1.3}, "Ni 3d": {"electrons_per_atom": 8.9, "centre_eV": -1.47, "lower_mark_eV": -4.1, "upper_mark_eV": -0.5}, "Al 3p": {"electrons_per_atom": 2.3, "centre_eV": -4.89, "lower_mark_eV": -7.9, "upper_mark_eV": -1.5}}, "states_at_the_fermi_level_per_eV_per_atom": 0.73, "mean_states_per_eV_per_atom_in_ranges_from_the_fermi_level": {"−1.5 to 0 eV": 1.49, "−0.3 to 0 eV": 0.7, "0 to 0.3 eV": 0.61, "0 to 1.5 eV": 0.41}, "shares_at_the_fermi_level_percent": {"Ni 3d": 47, "Pt 5d": 33, "Al 3p": 11, "the rest": 9}, "states_at_the_fermi_level_per_eV_per_atom_of_its_element": {"Pt 5d": 0.48, "Ni 3d": 1.37, "Al 3p": 0.31}}, "ground_state": {"method": "r²SCAN", "program": "our DFT code", "energy_above_hull_meV_per_atom": 84, "magnetic_order": "ferromagnetic"}, "notes_on_the_results": {"notes": ["Within 1.5 eV of the Fermi level the density of states, per eV and atom and averaged over about 0.1 eV, is highest (2.70) at −1.05 eV. It stays above half of that from −1.28 to −0.58 eV. Within 1.5 eV of the Fermi level it is lowest (0.28) at the upper end of that range.", "The remaining notes are on the crystal's structure and ground state.", "The crystal lies 84 meV per atom above another structure of this formula, one from Alexandria in space group P4/mmm."]}, "run_times": {"this_property": ["Our DFT code, r²SCAN single point with density of states (4 atoms, 10×10×10 k-mesh, 19×19×19 k-mesh for the density of states, spin-polarised): 40 s on 4 vCPUs (Intel Xeon)."]}}